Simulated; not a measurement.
{"formula": "Zn3P2", "space_group": "Ia-3", "property": "band gap", "method": {"name": "HSE06, without phonons or spin–orbit coupling, but for the values that name the coupling", "program": "dft", "known_error": "In our tests on 150 semiconductors to which it gave 1 to 4 eV, HSE06 missed the measured gap by 0.3 eV on average, and was up to about 1 eV too narrow in ionic ones."}, "notes": ["The remaining notes are on the crystal's structure and ground state.", "A real form can lie above another if it is made at high pressure or temperature. DFT can also misrank two forms, as r²SCAN puts rutile above anatase, and hcp Co above bcc."], "values": {"band_gap_eV": 1.12, "gap_type": "direct", "valence_top_at": "Γ", "conduction_bottom_at": "Γ", "least_direct_gap_eV": 1.12, "band_gap_with_spin_orbit_eV": 1.11}, "measured": ["Measured on Zn3P2 (tetragonal, P42/nmc): band gap 1.5 eV (direct).", "Measured on Zn3P2 (P42/nmc): band gap 1.5 eV (300 K, direct).", "Measured on Zn3P2 (P42/nmc): band gap 1.5 eV."], "structure": {"cell": {"a": 11.344}, "sites": [["Zn", "48e", 0.1089, 0.1442, 0.6186], ["P", "8a", 0, 0, 0], ["P", "24d", 0.2591, 0, 0.25]], "relaxed_in": "r²SCAN", "starting_structure": "a calculated one from the Alexandria database"}, "ground_state": {"method": "r²SCAN", "program": "dft", "energy_above_hull_meV_per_atom": 26, "band_gap_eV": 0.62, "magnetic_order": "none"}, "notes_on_the_results": {"notes": ["The gap with spin–orbit coupling is HSE06's, less the 0.01 eV that the coupling takes from the gap in r²SCAN on this structure.", "The remaining notes are on the crystal's structure and ground state.", "The crystal lies 26 meV per atom above another structure of this formula, a measured one (COD 1539991) in space group P4_2/nmc."]}, "run_times": {"this_property": ["HSE06 single point with band energies (40 atoms, 3×3×3 k-mesh, bands at 2 k-points): 27 s on 32 vCPUs (AMD EPYC).", "r²SCAN+SOC single point with band energies (40 atoms, 3×3×3 k-mesh, with a search for the band edges over many further k-points): 23 s on 16 vCPUs (AMD EPYC).", "Together these used 21 vCPU-minutes.", "Of these, the runs added for a study of the band edges with spin–orbit coupling (methods run: r²SCAN+SOC) used 6.1 vCPU-minutes.", "A calculation may also rest on runs that weren't added for it."]}}